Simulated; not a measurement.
{"material": "amorphous SiO₂/largely crystalline HfO₂ with an oxide layer of 50% Ca and 50% Po", "family": "dipole layers between amorphous silica and largely crystalline hafnia", "design": {"dopant": "Ca", "codopant": "Po", "share": 50}, "added_cations_1e14_per_cm2": {"Ca": 3.63, "Po": 3.63}, "method": "Learned potentials made this structure. NEP89 quenched the two films, and PET-MAD relaxed them, and then, with every mass set to 25 u, melted the middle of the stack at 5000 K, held it at 3200 K for 4.5 ps, cooled it to 1400 K in 9 ps and then to 100 K, and relaxed it. r²SCAN at 500 eV (PAW, Γ point, dipole correction) then relaxed it for up to 12 steps, towards 0.12 eV/Å. Atoms tagged 0 stayed where the potentials put them, and those tagged 2 moved as one body. The undoped stacks' and crystalline oxides' values were calculated beforehand in the DFT code, with the same PAW files. A threshold shift is the vacuum step of a blank, which is the same stack with a layer of HfO₂, less this stack's.", "check_against_measurements": "This method missed its check: for six elements, differences between mean shifts were 0.32 V off, where 0.25 was allowed and predicting no change gives 0.44. That supports a large change's direction, and not its size. The other quantities are unchecked. No measured shift was compared for Ca. No measured shift was compared for Po.", "limits": "There is no silicon channel, gate metal or fixed charge, and the layer was put at the interface by hand. The potentials have no explicit long-range electrostatics. PET-MAD's energies favour large dipoles more than r²SCAN's do, so it probably exaggerates differences between layers. The slab's free faces can set its gap. The melt's height is fixed by an assumed volume for each oxide, which the added thickness mostly repeats.", "note": "This is one small glass. Its step scatters from glass to glass by 0.6 to 1.2 V, depending on the layer, so only the mean of many is a prediction. A state's shares are as the DFT code divides it among the atoms, and another division would give other shares.", "zero_of_the_shifts": "The blank only adds HfO₂ to HfO₂, which should shift nothing, yet its vacuum step lies 0.26 ± 0.05 V from that of the stack with no layer, for an unknown cause. So the zero of these shifts is unsure by about that much, and those from the blank were mostly more negative than the measured ones.", "threshold_shift_of_all_cells_V": {"mean": -0.968, "standard_error": 0.074, "cells": 127, "mean_from_the_stack_with_no_layer": -0.707}, "r2SCAN": {"vacuum_step_hafnia_less_silica_eV": -1.647, "slab_gap_eV": 2.342, "highest_filled_state_shares": {"O": 0.94, "Si": 0.04, "Hf": 0.0, "Ca": 0.01, "Po": 0.0}, "lowest_empty_state_shares": {"O": 0.48, "Si": 0.03, "Hf": 0.01, "Ca": 0.0, "Po": 0.48}, "threshold_shift_V": -0.033, "largest_force_left_eV_per_angstrom": 0.103, "dopants": {"Ca": {"effective_coordination_number": 4.31, "oxygen_bond_angstrom": 2.316, "share_of_its_oxygens_on_Si": 0.82, "share_of_its_oxygens_on_Hf": 0.29}, "Po": {"effective_coordination_number": 3.62, "oxygen_bond_angstrom": 2.06, "share_of_its_oxygens_on_Si": 0.71, "share_of_its_oxygens_on_Hf": 0.07}}, "Si_O_Si_bridges": 39, "oxygens_on_one_Si": 19, "O_O_bonds": 0}, "structure_from_the_learned_potentials": {"cell_angstrom": [10.5, 10.5, 29.0], "elements": "O O Si O O Si O Si Si O O O Si O O O O O O O O O O Si O O O O O Si Si O Si Si O O O O Si O O O O Si Si O Si Si Si O O Si Si O Si O O O Si O O O Si O Si O O Si O O O Si O O Hf O O O Hf O Hf O O O O O O Hf O O Hf O O O O O Hf O Hf O Hf O Hf O Hf Hf O Hf Hf Hf O Hf O O Hf O O Hf O Hf O Hf O O O O O O O O Hf Hf O Hf O O O O Hf O Hf O O O O Ca O Ca Ca O O O O Po O Ca Po Po O Po O O O O", "tags": "10111001000001111011110001100110010111100010001010000010110100100001101012122121121112211211112112221122221222212121212211221221111211122221121211111111111111111111", "positions_angstrom": [[6.68, 6.817, 10.987], [4.267, 9.809, 8.696], [1.799, 6.272, 13.468], [9.948, 1.17, 16.537], [5.907, 10.493, 13.051], [1.011, 0.326, 6.649], [6.202, 9.382, 6.776], [7.204, 0.068, 12.128], [4.406, 6.244, 7.117], [1.91, 1.123, 5.547], [3.037, 5.492, 7.508], [6.726, 3.792, 5.088], [10.164, 8.204, 6.536], [1.006, 6.337, 9.906], [3.211, 5.897, 18.18], [0.452, 1.197, 13.88], [8.815, 3.389, 11.363], [7.624, 4.59, 7.506], [2.198, 9.175, 10.245], [2.658, 8.46, 17.005], [2.96, 0.961, 14.045], [2.812, 1.213, 9.939], [8.337, 10.475, 7.766], [10.288, 6.881, 9.077], [7.386, 8.302, 8.815], [2.072, 3.781, 9.297], [7.625, 9.294, 11.207], [5.408, 3.419, 7.37], [9.9, 5.67, 8.071], [2.576, 8.437, 11.636], [1.735, 10.414, 13.584], [10.489, 1.35, 7.354], [3.357, 1.663, 6.074], [2.484, 2.714, 10.463], [8.288, 2.269, 6.434], [1.212, 2.734, 11.473], [3.79, 3.282, 11.291], [0.396, 4.248, 20.207], [7.667, 7.894, 10.349], [9.252, 4.658, 5.584], [2.946, 2.609, 7.355], [0.332, 9.541, 5.923], [8.35, 9.573, 18.078], [2.288, 4.052, 7.683], [7.985, 3.82, 6.116], [8.599, 2.178, 9.07], [7.765, 2.721, 10.37], [4.647, 9.438, 7.155], [2.789, 10.253, 9.22], [0.233, 6.815, 5.901], [1.908, 10.267, 7.873], [6.268, 4.406, 8.359], [8.918, 1.454, 7.672], [4.84, 5.424, 5.752], [3.191, 1.833, 15.417], [10.433, 8.205, 8.15], [3.999, 7.762, 11.244], [6.577, 3.732, 9.801], [7.622, 9.087, 7.429], [9.121, 7.146, 10.244], [4.16, 0.255, 6.302], [5.475, 5.844, 8.326], [0.354, 2.515, 16.612], [4.175, 7.852, 6.908], [10.364, 5.351, 6.539], [8.543, 8.26, 6.376], [1.026, 4.237, 6.682], [1.476, 8.221, 15.944], [3.207, 5.562, 13.156], [4.233, 2.712, 5.158], [7.04, 1.436, 11.146], [5.255, 3.833, 5.773], [0.593, 2.514, 18.26], [6.717, 0.811, 23.852], [7.088, 2.566, 19.813], [6.72, 4.31, 23.862], [1.466, 0.809, 23.852], [8.077, 0.709, 20.032], [2.761, 9.551, 23.483], [0.37, 7.783, 20.237], [7.036, 6.127, 19.725], [9.487, 2.558, 22.093], [5.708, 5.941, 18.158], [0.852, 10.094, 12.191], [5.315, 9.586, 18.278], [9.158, 7.81, 23.904], [6.765, 6.057, 21.9], [4.397, 4.331, 18.732], [3.253, 2.714, 18.303], [6.762, 9.56, 21.895], [1.829, 6.096, 19.743], [8.149, 7.86, 19.926], [1.839, 6.951, 14.982], [5.61, 7.747, 20.109], [6.766, 2.567, 21.898], [1.799, 2.467, 15.913], [9.604, 4.389, 18.594], [1.514, 6.055, 21.9], [2.764, 2.554, 23.486], [6.718, 7.812, 23.853], [6.88, 9.515, 19.688], [8.129, 4.395, 20.038], [8.013, 9.557, 23.478], [4.234, 9.553, 22.093], [0.1, 0.808, 22.379], [8.014, 2.556, 23.483], [7.735, 6.342, 15.16], [8.014, 6.057, 23.485], [2.762, 6.052, 23.488], [0.099, 7.807, 22.379], [3.907, 7.804, 23.91], [4.496, 1.023, 18.385], [3.912, 4.303, 23.912], [0.447, 6.067, 18.319], [5.348, 7.805, 22.382], [2.912, 7.93, 19.673], [4.236, 6.055, 22.099], [9.546, 0.73, 18.62], [1.465, 7.804, 23.855], [0.102, 4.308, 22.383], [5.64, 4.334, 20.291], [1.704, 9.52, 19.845], [9.158, 0.805, 23.904], [9.485, 9.559, 22.087], [5.76, 2.661, 18.263], [3.906, 0.799, 23.906], [1.516, 2.564, 21.899], [1.526, 7.413, 12.324], [2.892, 0.637, 19.61], [0.38, 0.875, 20.271], [4.359, 7.664, 18.089], [5.353, 4.307, 22.386], [2.923, 4.344, 20.169], [1.854, 2.565, 19.82], [3.978, 0.834, 16.41], [4.238, 2.557, 22.099], [1.512, 9.556, 21.896], [9.161, 4.306, 23.906], [5.347, 0.805, 22.38], [8.485, 6.081, 18.143], [9.663, 7.826, 18.48], [1.469, 4.307, 23.861], [0.384, 9.604, 18.394], [9.486, 6.058, 22.096], [5.604, 0.863, 20.204], [0.05, 4.905, 11.293], [5.468, 7.056, 13.516], [9.862, 5.836, 15.38], [9.495, 10.081, 15.135], [1.275, 9.538, 14.93], [10.068, 3.921, 16.491], [5.134, 7.658, 16.132], [2.965, 9.387, 12.938], [4.896, 6.029, 11.79], [0.479, 5.357, 13.471], [4.706, 9.21, 14.399], [10.163, 1.27, 12.006], [5.843, 5.93, 15.228], [5.942, 4.272, 13.094], [4.944, 2.562, 12.919], [8.571, 2.568, 18.42], [8.494, 0.319, 13.131], [10.393, 7.976, 16.385], [4.183, 3.01, 14.841]]}, "structure_after_r2SCAN": {"cell_angstrom": [10.5, 10.5, 29.0], "elements": "O O Si O O Si O Si Si O O O Si O O O O O O O O O O Si O O O O O Si Si O Si Si O O O O Si O O O O Si Si O Si Si Si O O Si Si O Si O O O Si O O O Si O Si O O Si O O O Si O O Hf O O O Hf O Hf O O O O O O Hf O O Hf O O O O O Hf O Hf O Hf O Hf O Hf Hf O Hf Hf Hf O Hf O O Hf O O Hf O Hf O Hf O O O O O O O O Hf Hf O Hf O O O O Hf O Hf O O O O Ca O Ca Ca O O O O Po O Ca Po Po O Po O O O O", "tags": "10111001000001111011110001100110010111100010001010000010110100100001101012122121121112211211112112221122221222212121212211221221111211122221121211111111111111111111", "positions_angstrom": [[6.731, 6.791, 10.961], [4.267, 9.809, 8.696], [1.867, 6.329, 13.412], [9.945, 1.332, 16.327], [5.896, 10.579, 13.024], [1.011, 0.326, 6.649], [6.202, 9.382, 6.776], [7.184, 0.094, 12.094], [4.406, 6.244, 7.117], [1.91, 1.123, 5.547], [3.037, 5.492, 7.508], [6.726, 3.792, 5.088], [10.164, 8.204, 6.536], [1.016, 6.341, 9.89], [3.257, 6.09, 17.974], [0.404, 1.306, 13.742], [8.815, 3.38, 11.365], [7.624, 4.59, 7.506], [2.172, 9.197, 10.203], [2.736, 8.649, 16.838], [2.925, 1.167, 13.809], [2.82, 1.226, 9.931], [8.337, 10.475, 7.766], [10.288, 6.881, 9.077], [7.386, 8.302, 8.815], [2.074, 3.788, 9.288], [7.597, 9.305, 11.197], [5.408, 3.419, 7.37], [9.9, 5.67, 8.071], [2.622, 8.497, 11.583], [1.735, 10.548, 13.433], [10.489, 1.35, 7.354], [3.357, 1.663, 6.074], [2.474, 2.722, 10.451], [8.288, 2.269, 6.434], [1.171, 2.736, 11.414], [3.765, 3.296, 11.287], [0.442, 4.427, 19.968], [7.685, 7.902, 10.344], [9.252, 4.658, 5.584], [2.946, 2.609, 7.355], [0.332, 9.541, 5.923], [8.383, 9.756, 17.847], [2.288, 4.052, 7.683], [7.985, 3.82, 6.116], [8.599, 2.178, 9.07], [7.762, 2.736, 10.354], [4.647, 9.438, 7.155], [2.795, 10.27, 9.206], [0.233, 6.815, 5.901], [1.908, 10.267, 7.873], [6.268, 4.406, 8.359], [8.918, 1.454, 7.672], [4.84, 5.424, 5.752], [3.177, 1.994, 15.204], [10.433, 8.205, 8.15], [4.043, 7.845, 11.174], [6.572, 3.742, 9.805], [7.622, 9.087, 7.429], [9.147, 7.18, 10.251], [4.16, 0.255, 6.302], [5.475, 5.844, 8.326], [0.343, 2.68, 16.383], [4.175, 7.852, 6.908], [10.364, 5.351, 6.539], [8.543, 8.26, 6.376], [1.026, 4.237, 6.682], [1.536, 8.395, 15.806], [3.273, 5.619, 13.133], [4.233, 2.712, 5.158], [7.029, 1.452, 11.1], [5.255, 3.833, 5.773], [0.611, 2.688, 18.027], [6.758, 0.995, 23.616], [7.108, 2.744, 19.579], [6.762, 4.494, 23.626], [1.507, 0.992, 23.617], [8.114, 0.888, 19.814], [2.803, 9.735, 23.248], [0.408, 7.958, 20.002], [7.078, 6.293, 19.499], [9.529, 2.742, 21.857], [5.758, 6.1, 17.931], [0.821, 10.141, 12.097], [5.362, 9.785, 18.054], [9.2, 7.994, 23.669], [6.807, 6.241, 21.664], [4.422, 4.5, 18.497], [3.275, 2.889, 18.056], [6.803, 9.744, 21.659], [1.862, 6.267, 19.512], [8.175, 8.041, 19.704], [1.864, 7.079, 14.897], [5.639, 7.922, 19.86], [6.808, 2.751, 21.662], [1.793, 2.643, 15.695], [9.633, 4.556, 18.38], [1.555, 6.238, 21.664], [2.805, 2.738, 23.25], [6.759, 7.996, 23.618], [6.924, 9.71, 19.453], [8.174, 4.574, 19.818], [8.055, 9.741, 23.243], [4.275, 9.737, 21.857], [0.141, 0.992, 22.143], [8.056, 2.74, 23.247], [7.91, 6.891, 14.945], [8.056, 6.241, 23.25], [2.804, 6.236, 23.252], [0.14, 7.991, 22.144], [3.949, 7.988, 23.674], [4.522, 1.197, 18.15], [3.953, 4.487, 23.676], [0.487, 6.237, 18.074], [5.39, 7.989, 22.147], [2.946, 8.108, 19.48], [4.278, 6.239, 21.864], [9.581, 0.912, 18.411], [1.507, 7.988, 23.62], [0.144, 4.492, 22.147], [5.68, 4.504, 20.048], [1.746, 9.702, 19.619], [9.2, 0.989, 23.668], [9.527, 9.742, 21.851], [5.787, 2.825, 18.016], [3.948, 0.983, 23.67], [1.558, 2.748, 21.663], [1.591, 7.47, 12.278], [2.93, 0.814, 19.374], [0.425, 1.067, 20.037], [4.423, 7.836, 17.942], [5.394, 4.491, 22.151], [2.964, 4.513, 19.932], [1.888, 2.739, 19.583], [3.948, 0.948, 16.173], [4.28, 2.741, 21.863], [1.554, 9.739, 21.66], [9.203, 4.49, 23.67], [5.389, 0.989, 22.144], [8.518, 6.255, 17.913], [9.691, 8.007, 18.283], [1.511, 4.491, 23.625], [0.415, 9.787, 18.181], [9.528, 6.241, 21.86], [5.636, 1.057, 19.963], [0.064, 4.924, 11.275], [5.489, 7.217, 13.422], [9.962, 6.055, 15.267], [9.493, 10.138, 15.029], [1.34, 9.716, 14.821], [10.045, 4.077, 16.27], [5.261, 7.873, 16.004], [2.986, 9.513, 12.836], [4.918, 6.123, 11.749], [0.553, 5.408, 13.418], [4.631, 9.443, 14.419], [10.128, 1.29, 11.888], [6.095, 6.249, 15.117], [5.999, 4.391, 12.96], [5.023, 2.688, 12.829], [8.593, 2.745, 18.207], [8.492, 0.376, 13.05], [10.446, 8.173, 16.225], [4.219, 3.144, 14.686]]}, "run_times": ["melt and quench of 2 cells with the learned potential PET-MAD, 64 runs (164 atoms): 1,978 to 8,835 s each on 4 vCPUs (AMD EPYC, Intel Xeon).", "r²SCAN relaxation, 127 runs (164 atoms): 495 to 2,556 s each on 16 vCPUs (AMD EPYC, Intel Xeon).", "HSE06 single point, 4 runs (164 atoms): 1,406 to 2,789 s each on 16 vCPUs (Intel Xeon)."]}